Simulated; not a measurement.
{"formula": "Pd4S", "space_group": "P-42_1c", "property": "lattice thermal conductivity", "of": {"temperature_K": 300}, "method": {"name": "the phonons' Boltzmann equation with three-phonon, four-phonon and isotope scattering but none by electrons, and wave-like tunnelling between branches, on forces from r²SCAN", "program": "The DFT code, phono3py 4.13 and FourPhonon 1.3, with our own scripts for the force constants", "known_error": "In our test on six metals, against the lattice's part in published calculations that have the electrons' scattering, three came within 15% and three were about 2 to 4 times too high, and four carbides and nitrides that we checked for their high values were 4 to 9 times too high."}, "notes": ["The conductivity is a mean over directions, for the perfect lattice as it is at 0 K, whether or not that survives to this temperature.", "The force constants were fitted to the forces in 128 randomly displaced supercells, without the long-range forces of Born charges, which need a gap.", "In r²SCAN the crystal has no gap, or one of under 0.1 eV. Heat that electrons carry, which is most of a good metal's, is left out, and so is their scattering of phonons. In our test, InAs, InSb and black phosphorus, whose calculated gaps are under 0.1 eV, came within 13% of their measured conductivities. Cu, TiC and θ-TaN came within 15% of the lattice's part in published calculations that have that scattering, but W was 4 times as high. Al was about 2 to 3.5 times as high as published even without it. TiN, HfN, TaC and NbC, which were checked for their high values, were 4 to 9 times as high as published lattice parts.", "The strongest bonds set the cubic forces' share, which says little of a loosely held atom.", "The carriers' medians are weighted by the heat that each mode carries, and that of the free path needn't be the product of the other two. These medians follow whichever modes still carry the heat, so more scattering can raise them.", "Branches are counted from the lowest at each wavevector.", "The phonons' mesh has 1,089 wavevectors, and a listed mode's share of the heat is that of all its equivalent wavevectors together. The modes nearest Γ also stand for the longer waves that the mesh misses, so their shares, and those of the lowest frequencies, depend on the mesh.", "Tunnelling between branches is in the conductivity, and is left out of the shares of the heat and of the medians. Tunnelling isn't calculated again for any figure in grains, with one isotope or without four-phonon scattering.", "The grains' walls are taken to scatter every phonon.", "The heat capacity and the diffusivity too are the vibrations' alone.", "The supercells' electrons are smeared by 0.2 eV, which weakens any anomaly that comes from the Fermi surface.", "Wavevectors q are in the reciprocal axes of the conventional cell."], "caution": "Some of these results are doubtful; see the notes after them.", "structure": {"cell": {"a": 5.15, "c": 5.617}, "sites": [["Pd", "8e", 0.1488, 0.2676, 0.3421], ["S", "2a", 0, 0, 0]], "relaxed_in": "r²SCAN", "starting_structure": "a calculated one from the Materials Project"}, "values": {"conductivity_W_per_m_K": 1.5, "conductivity_by_axis_W_per_m_K": {"a": 1.5, "b": 1.5, "c": 1.6}, "isotopically_pure_conductivity_W_per_m_K": 1.5, "conductivity_in_100_nm_grains_W_per_m_K": 1.4, "lattice_thermal_diffusivity_mm2_per_s": 0.57, "isochoric_heat_capacity_MJ_per_m3_K": 2.64, "heat_carriers": {"median_free_path_nm": 4.0, "median_speed_km_per_s": 1.7, "median_lifetime_ps": 2.2, "percent_of_heat_capacity_that_carries_half_the_heat": 2.4}, "frequency_below_which_heat_is_carried_cm-1": {"50%": 57, "90%": 138}, "percent_of_heat_by_frequency_cm-1": {"0 to 20": 9, "20 to 40": 27, "40 to 60": 15, "60 to 80": 13, "80 to 100": 12, "100 to 120": 7, "120 to 140": 6, "140 to 160": 4, "160 to 180": 1, "over 180": 4}, "percent_of_heat_by_branch": {"1": 17, "2": 18, "3": 21, "4": 4, "5": 5, "6": 4, "7 to 30": 30}, "modes_that_carry_the_most_heat": [{"branch": 3, "at": "q = (1/11, 0, 0)", "equivalent_wavevectors": 4, "frequency_cm-1": 28, "speed_km_per_s": 4.5, "lifetime_ps": 17, "percent_of_heat": 5.2}, {"branch": 3, "at": "q = (1/11, 0, 1/9)", "equivalent_wavevectors": 8, "frequency_cm-1": 38, "speed_km_per_s": 4.1, "lifetime_ps": 7.4, "percent_of_heat": 3.4}, {"branch": 3, "at": "q = (0, 0, 1/9)", "equivalent_wavevectors": 2, "frequency_cm-1": 29, "speed_km_per_s": 4.3, "lifetime_ps": 19, "percent_of_heat": 3.1}, {"branch": 3, "at": "q = (1/11, 1/11, 0)", "equivalent_wavevectors": 4, "frequency_cm-1": 38, "speed_km_per_s": 4.3, "lifetime_ps": 11, "percent_of_heat": 2.5}, {"branch": 3, "at": "q = (1/11, 1/11, 1/9)", "equivalent_wavevectors": 8, "frequency_cm-1": 46, "speed_km_per_s": 3.9, "lifetime_ps": 5.6, "percent_of_heat": 2.1}, {"branch": 2, "at": "q = (1/11, 0, 1/9)", "equivalent_wavevectors": 8, "frequency_cm-1": 18, "speed_km_per_s": 2.0, "lifetime_ps": 18, "percent_of_heat": 2.0}, {"branch": 2, "at": "q = (1/11, 0, 0)", "equivalent_wavevectors": 4, "frequency_cm-1": 12, "speed_km_per_s": 2.1, "lifetime_ps": 25, "percent_of_heat": 1.6}, {"branch": 1, "at": "q = (1/11, 0, 0)", "equivalent_wavevectors": 4, "frequency_cm-1": 10, "speed_km_per_s": 1.8, "lifetime_ps": 33, "percent_of_heat": 1.6}], "heat_capacity_weighted_anharmonic_linewidth_percent_of_frequency": 4.8, "cubic_forces_at_classical_thermal_displacements_percent_of_harmonic": 24, "four_phonon_percent_of_heat_carrying_phonons_scattering": 13, "tunnelling_percent_of_conductivity": 21}, "ground_state": {"method": "r²SCAN", "program": "dft", "energy_above_hull_meV_per_atom": 0, "magnetic_order": "none"}, "notes_on_the_results": {"notes": ["The conductivity would be 12% higher without four-phonon scattering, and 1% lower in the relaxation-time approximation.", "Our own correction for the longest sound waves, which phono3py's mesh samples poorly, gives 8% of the conductivity.", "At 300 K its phonons are strongly damped. Heat then also shifts their frequencies, which is left out, and can change the value by a third or more.", "A separate calculation of its harmonic spectrum, by frozen waves, found no imaginary mode at its own wavevectors."]}, "run_times": {"this_property": ["Drawing of randomly displaced supercells: 2 s on 4 vCPUs (AMD EPYC).", "r²SCAN single point, 132 runs: from 18 s (30 atoms, 60 k-points) to 86 s (50 atoms, 60 k-points) on 16 vCPUs, summing to 80 min.", "phono3py and FourPhonon, phonon Boltzmann transport with three-phonon scattering and randomly sampled four-phonon processes, after a fit of force constants to given forces (10 atoms, 1,089 three-phonon q-points): 3.9 min on 16 vCPUs (AMD EPYC).", "Together these used 22 vCPU-hours."]}}